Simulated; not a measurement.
{"formula": "LaYH2I4", "space_group": "P-6m2", "property": "orbital make-up of the electronic states", "method": {"name": "r²SCAN+rVV10, with Löwdin's projections of the states", "program": "our DFT code", "known_error": "In our tests on 61 crystals, our DFT code and VASP agreed within 0.05 eV on a centre and 1 point on a share nine times in ten, but another choice of orbitals often changes a share by 10 to 60% of itself, and typically moves a centre by 0.1 eV, or by 0.3 for an early metal's d and 0.7 for a metal's p."}, "notes": ["Our DFT code projects the states on free atoms' orbitals, made orthogonal by Löwdin's method, and our own script averages over energy, so counts and shares are approximate.", "A shell's centre is the mean energy of the middle 80% of its filled states, over all its element's atoms, and its marks are the means around their 10% and 90% points. Its count includes its share of the bonds, so a formally empty shell has one too.", "The shares of the highest filled and the lowest empty state are means over any states that are degenerate with them. Those within 0.3 eV can differ, since a flatter band nearby can outweigh that state.", "The rest of the states lies in shells that aren't named, such as most elements' outer s, or in no orbital, as between the atoms. Most metals' empty p shells aren't projected on, so their neighbours' counts and shares take in part of that weight.", "The d shells of La and Y are wide enough to take in part of the neighbours' states, so their weight in the filled states can be too high.", "The f shell of La is empty in the free atom, so its count is mixed in from other states, and its weight in the filled states depends much on the projection.", "r²SCAN puts the empty f levels of La too low, so their share of the lowest empty states can be too high.", "These states are calculated without spin–orbit coupling, which would split I 5p.", "The remaining notes are on the crystal's structure and ground state.", "The gap of a halide in r²SCAN+rVV10 is typically 25 to 35% too narrow, by our tests."], "structure": {"cell": {"a": 4.101, "c": 15.509}, "sites": [["La", "1a", 0, 0, 0], ["Y", "1b", 0, 0, 0.5], ["H", "1c", "1/3", "2/3", 0], ["H", "1f", "2/3", "1/3", 0.5], ["I", "2h", "1/3", "2/3", 0.3662], ["I", "2i", "2/3", "1/3", 0.1435]], "relaxed_in": "r²SCAN+rVV10", "starting_structure": "a calculated one from the Open Quantum Materials Database"}, "values": {"filled_shells": {"La 5d": {"electrons_per_atom": 2.0, "centre_eV": null, "lower_mark_eV": null, "upper_mark_eV": -1.0}, "La 4f": {"electrons_per_atom": 0.2, "centre_eV": -1.33, "lower_mark_eV": -3.2, "upper_mark_eV": -0.7}, "Y 4d": {"electrons_per_atom": 1.9, "centre_eV": null, "lower_mark_eV": null, "upper_mark_eV": -0.7}, "H 1s": {"electrons_per_atom": 1.2, "centre_eV": -2.25, "lower_mark_eV": -3.9, "upper_mark_eV": -0.6}, "I 5p": {"electrons_per_atom": 5.2, "centre_eV": -1.79, "lower_mark_eV": -3.2, "upper_mark_eV": -0.8}}, "shares_within_0.3_eV_of_the_valence_band_top_percent": {"I 5p": 57, "H 1s": 27, "Y 4d": 13, "La 5d": 1, "the rest": 1}, "shares_within_0.3_eV_of_the_conduction_band_bottom_percent": {"La 4f": 40, "La 5d": 39, "I 5p": 10, "Y 4d": 4, "H 1s": 1, "the rest": 6}, "shares_of_the_highest_filled_state_percent": {"I 5p": 61, "H 1s": 29, "Y 4d": 8, "the rest": 2}, "shares_of_the_lowest_empty_state_percent": {"La 5d": 44, "La 4f": 41, "I 5p": 4, "H 1s": 3, "the rest": 9}}, "ground_state": {"method": "r²SCAN+rVV10", "program": "our DFT code", "energy_above_hull_meV_per_atom": 13, "magnetic_order": "none"}, "notes_on_the_results": {"notes": ["Part of La 5d lies far down, among the s bands, which pull its lower mark down to −8.5 eV, and can pull its centre too, which comes out at −2.35 eV, so neither is given as a value.", "Part of Y 4d lies far down, among the s bands, which pull its lower mark down to −8.0 eV, and can pull its centre too, which comes out at −2.10 eV, so neither is given as a value.", "Energies are from the valence-band top, and states are counted down to −12 eV, or −17 for La 5d, Y 4d and I 5p. A shell may have gaps between its marks, so its centre is a mean and needn't be a level. Weight in a distant band can pull a mark far out, and the centre too."]}, "run_times": {"this_property": ["Our DFT code, r²SCAN+rVV10 single point with density of states (8 atoms, 147 k-points, 1,024-point k-mesh for the density of states): 21 s on 16 vCPUs (Intel Xeon)."]}}